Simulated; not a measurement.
{"formula": "La2RhZn4Ga3", "space_group": "P-4m2", "property": "Bader charges", "method": {"name": "r²SCAN, with Bader's analysis of the density", "program": "our DFT code", "known_error": "In our tests on over 100 crystals, our DFT code's and VASP's mean charges of an element differed by 0.01 e in the median, and by about 0.3 e at most, in perchlorates, where our DFT code's match a calculation with all the electrons."}, "notes": ["Sites are numbered by element in the order of the structure's list, and are given only where an element's atoms differ by 0.05 e or more.", "A Bader charge is not an oxidation state: in a salt it's usually smaller, and in an alloy it also counts how the atoms share the space.", "Our own script averages the atoms' charges, and gives any maximum of the density on a bond between two like atoms of a non-metal or metalloid to those atoms.", "Electrons between the atoms, as in an electride, count as an atom's unless the density has a maximum there."], "structure": {"cell": {"a": 4.328, "c": 10.267}, "sites": [["La", "2g", 0, 0.5, 0.2433], ["Rh", "1a", 0, 0, 0], ["Zn", "1c", 0.5, 0.5, 0.5], ["Zn", "1d", 0, 0, 0.5], ["Zn", "2g", 0, 0.5, 0.8747], ["Ga", "1b", 0.5, 0.5, 0], ["Ga", "2g", 0, 0.5, 0.6334]], "relaxed_in": "r²SCAN", "starting_structure": "a calculated one from the Alexandria database"}, "values": {"mean_charges_e": {"La": 1.5, "Rh": -0.89, "Zn": -0.19, "Ga": -0.46}, "charges_of_unlike_sites_e": {"Ga1": -0.24, "Ga2": -0.56}, "mean_basin_volumes_Å3": {"La": 22.6, "Rh": 21.5, "Zn": 16.6, "Ga": 19.7}}, "ground_state": {"method": "r²SCAN", "program": "our DFT code", "energy_above_hull_meV_per_atom": 78, "magnetic_order": "none"}, "run_times": {"this_property": ["Our DFT code, r²SCAN single point with Bader charges (10 atoms, 486 k-points): 53 s on 4 vCPUs (AMD EPYC)."]}}